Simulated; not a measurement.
{"formula": "CaCO3", "space_group": "Pnma", "property": "point defect", "of": {"defect": "Ca vacancy"}, "method": {"name": "r²SCAN supercell at one k-point, searched from several starting structures in PBEsol, corrected for its size, and set against HSE06's band edges", "program": "VASP 6.6.1, with our DFT code for the band edges and the permittivity, and pydefect 0.10.1 for the correction", "known_error": "This sort of defect wasn't checked systematically, but donors' levels deeper than 0.1 eV were 0.4 eV from measured ones on average, and anion vacancies' 0.6 eV, and localised holes were up to 0.8 eV too deep; formation energies were 0.5 eV off for Schottky and Frenkel pairs, nearly all in halides, and a like calculation of neutral oxygen vacancies was 0.8 eV off."}, "notes": ["Charges from +2 to −2 were calculated, in a supercell of 80 atoms whose images lie 9.9 Å apart. There, at one mean-value k-point, away from Γ, VASP relaxed 41 defect structures with PBEsol, and then, with r²SCAN, the best at each charge that the defect held. A relaxation stops, often at its first step in the second functional, once it is predicted to gain under 4 meV more in the first or 8 meV in the second, and that gain is counted. One that runs out of steps may have up to 50 meV left. The size correction (after Kumagai and Oba) uses a static permittivity of 6.9 to 12.1 by axis.", "The remaining notes are on the crystal's structure and ground state.", "The gap in r²SCAN is typically 20 to 30% too narrow, by our tests."], "caution": "Some of these results are doubtful; see the notes after them.", "structure": {"cell": {"a": 5.694, "b": 4.956, "c": 7.945}, "sites": [["Ca", "4c", 0.2404, 0.25, 0.0848], ["C", "4c", 0.0866, 0.25, 0.7377], ["O", "4c", 0.0972, 0.25, 0.5769], ["O", "8d", 0.0884, 0.0258, 0.8195]], "relaxed_in": "r²SCAN", "starting_structure": "a measured one from the Crystallography Open Database"}, "values": {"host_band_gap_eV": 6.22, "stable_charges": [0, -1, -2], "further_charges_may_be_stable": true, "transition_levels": [{"charges": "0/-1", "above_valence_band_eV": null, "below_conduction_band_eV": null}, {"charges": "-1/-2", "above_valence_band_eV": 2.21, "below_conduction_band_eV": 4.01, "kind": "hole localised at the defect"}], "formation_energy_with_fermi_level_at_valence_band_top_eV": {"0": null, "-1": 4.28, "-2": 6.49}, "formation_energy_with_fermi_level_in_mid_gap_eV": 0.27, "growth_for_these_energies": {"favours_the_defect": "most", "chemical_potentials_from_elements_at_0_K_eV": {"Ca": -6.97}, "in_equilibrium_with": ["O₂ gas at 1000 K and 1 bar", "solid CO₂ from the Materials Project"]}, "opposite_growth": {"chemical_potentials_from_elements_at_0_K_eV": {"Ca": -3.57}, "in_equilibrium_with": ["elemental C", "solid CaO from the Materials Project"], "adds_to_formation_energy_eV": 3.4}, "unpaired_electrons": {"-1": 1, "-2": 0}, "capture_of_a_carrier": {"charge_before": -1, "captures": "electron", "zero_phonon_line_eV": 4.01, "relaxation_energy_eV": 1.45, "mean_phonon_energy_meV": 87, "huang_rhys_factor": 16.6, "classical_barrier_to_nonradiative_capture_eV": 1.12, "emission_peak_if_radiative_eV": 2.55, "emission_width_at_300_K_eV": 0.87}}, "ground_state": {"method": "r²SCAN", "program": "our DFT code", "energy_above_hull_meV_per_atom": 0, "magnetic_order": "none"}, "notes_on_the_results": {"notes": ["Aligned by the mean electrostatic potential, HSE06's valence-band top lies 0.87 eV below r²SCAN's, and its conduction-band bottom 0.48 eV above r²SCAN's, whose gap is 4.86 eV with the supercell's settings. Unless it is said below, a deep level stays put while those edges move, so its depth changes by that edge's shift.", "The level (0/−1) isn't given: a further hole may well be held like the one before it, but this method can't show how deeply. At the level (−1/−2) the hole is localised on a single O (one with 1 C and 2 Ca neighbours). Its energy is taken from the orbital that it empties, in the distorted cell with that orbital filled, since r²SCAN would spread it out, and moves with the valence-band top from r²SCAN to HSE06. It isn't known whether the defect can turn positive.", "At a charge of −2, its 9 nearest O (at first 2.40 to 2.65 Å away) move about 0.15 Å outwards, and its 3 nearest C (at first 2.89 to 2.93 Å away) move about 0.1 Å outwards. At a charge of −1 the defect has the localised hole. 62% of its orbital is on one O, with 33% in all on two more O nearby. The first O's bond to C, of 1.27 Å, lengthens by 0.02 Å, and its 2 bonds to Ca, of 2.31 to 2.57 Å, lengthen by between 0.18 and 0.50 Å. The O moves 0.35 Å relative to those neighbours.", "At a charge of −1 the defect can capture an electron from the conduction-band bottom, which frees 4.01 eV. The atoms then move, by 3.5 amu^½ Å in mass-weighted distance, and give 1.45 eV to phonons, so the emission peaks at 2.55 eV. Of that relaxation, 0.51 eV is the correction for the cell's size, mostly for the ions' polarisation beyond it. The motion and its forces are only those within the cell. By the forces that set off that motion, the phonons' mean energy is 87 meV, and so the Huang–Rhys factor is 17. That makes the band 0.84 eV wide at half its height in the cold, and 0.87 eV at 300 K. The two states' parabolas cross 1.1 eV up, which is the classical barrier to capture without light. Any error in HSE06's gap passes into these energies. Stiff modes rule the phonons' mean energy, so the Huang–Rhys factor is a lower bound. The electron is taken from its band's edge, though by this method it first traps itself in this crystal, by 1.18 eV, which would lower the zero-phonon line by as much. In our tests in GaN, this method's emission peaks were 0.15 to 0.9 eV too low.", "At a charge of 0 at least one starting structure didn't settle, or rearranged the whole cell, and is left out. At a charge of 0 or above, the vacancy's holes can bond the anions around it in many ways. So further starting structures brought those anions together, or moved one towards the empty site. The most promising new structures, if any, were also relaxed in r²SCAN, and count where it finds them clearly lower. A still lower one isn't ruled out.", "These further numbers aren't settled. States at a charge of +2 and 0 aren't counted, since this method can't put a further, loosely held hole on the same footing as the trapped first one. If they are counted, then by r²SCAN's own states, at +2, +1, 0, −1 and −2, without the trapped one, (+2/0) lies 0.01 eV above the valence-band top, (0/−2) lies 1.33 eV above the valence-band top and the metastable (0/−1) lies 1.96 eV above the valence-band top. A carrier in a wide orbital is counted from its band edge there, and moves with it from r²SCAN to HSE06. The energy of so spread a hole depends on the cell. At its one k-point, the perfect crystal's highest filled level lies 0.17 eV below the valence-band top.", "By this method a hole also traps itself in the perfect crystal, by 0.82 eV, so no more than the rest of its depth binds it to the defect.", "These numbers aren't settled, and are only for information. With the Fermi level at the valence-band top, the formation energy came out at 4.03 eV or less at a charge of 0. A bound isn't a run's energy, but that of the next charge with a weakly bound carrier added.", "O₂ is taken as no richer than at 1000 K and 1 bar, and all else is at 0 K. With the Fermi level less than 2.97 eV below the conduction-band bottom its energy is below zero, so it would form until it had pushed the Fermi level back.", "HSE06 often makes so wide a gap too narrow, by a few tenths of an eV or, in the widest, by over 2 eV, so levels may lie further from one edge or both than is given, and one just inside the true gap may be missed. The edges' error also passes into the formation energies of charged states, and of those with a shallow or localised carrier."]}, "run_times": {"this_property": ["Our DFT code, r²SCAN single point (20 atoms, 54 k-points): 15 s on 4 vCPUs (Intel Xeon).", "Our DFT code, HSE06 single point with band energies (20 atoms, 24 k-points, bands at 1 k-point): 47 s on 16 vCPUs (Intel Xeon).", "Our DFT code, r²SCAN single point with band energies (20 atoms, 90 k-points, bands at 4 k-points): 27 s on 4 vCPUs (Intel Xeon).", "Our DFT code, r²SCAN DFPT Γ-point phonons, permittivity and Born charges with their ground state (20 atoms, 54 k-points, further k-points of its own for the field's response): 48 s on 16 vCPUs (Intel Xeon).", "pydefect, finite-size charge corrections, 38 runs: 2 to 4 s each on 4 vCPUs, summing to 96 s.", "Its runs, timed or not, include those on the perfect crystal, and any on an element, but not those behind its hull of competing phases."]}}